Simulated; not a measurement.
{"formula": "KAgSe", "space_group": "P6_3/mmc", "property": "Bader charges", "method": {"name": "r²SCAN+rVV10, with Bader's analysis of the density", "program": "our DFT code", "known_error": "In our tests on over 100 crystals, our DFT code's and VASP's mean charges of an element differed by 0.01 e in the median, and by about 0.3 e at most, in perchlorates, where our DFT code's match a calculation with all the electrons."}, "notes": ["A Bader charge is not an oxidation state: in a salt it's usually smaller, and in an alloy it also counts how the atoms share the space.", "Our own script averages the atoms' charges, and gives any maximum of the density on a bond between two like atoms of a non-metal or metalloid to those atoms.", "The remaining notes are on the crystal's structure and ground state.", "r²SCAN+rVV10 puts Cu's and Ag's filled d levels too high, so such a compound's gap is typically 0.6 to 1.1 eV too narrow, and can close."], "values": {"mean_charges_e": {"K": 0.79, "Ag": 0.14, "Se": -0.93}, "mean_basin_volumes_Å3": {"K": 20.2, "Ag": 25.2, "Se": 33.9}}, "structure": {"cell": {"a": 4.523, "c": 8.952}, "sites": [["K", "2a", 0, 0, 0], ["Ag", "2c", "1/3", "2/3", 0.25], ["Se", "2d", "1/3", "2/3", 0.75]], "relaxed_in": "r²SCAN+rVV10", "starting_structure": "a calculated one from the Alexandria database"}, "ground_state": {"method": "r²SCAN+rVV10", "program": "our DFT code", "energy_above_hull_meV_per_atom": 0, "magnetic_order": "none"}, "run_times": {"this_property": ["Our DFT code, r²SCAN+rVV10 single point with Bader charges (6 atoms, 320 k-points): 18 s on 4 vCPUs (Intel Xeon)."]}}